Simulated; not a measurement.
{"material": "PtAl₂ on ZnO(0001)", "family": "contacts to zinc oxide and gallium oxide", "design": {"semiconductor": "ZnO", "face": "(0001)", "contact": "PtAl2"}, "name": "PtAl₂ on ZnO(0001)", "semiconductor": "ZnO", "semiconductor_face": "(0001)", "contact": "PtAl2", "contact_structure": "relaxed from COD 9009032", "contact_space_group": "Fm-3m", "spin": "none, so any magnetic order is left out", "terminating_element": null, "segregated_element": null, "method": "Periodic cells of alternating semiconductor and contact, each with two interfaces and its own orientation of the contact, which takes the strain. The learned potential PET-MAD chose each cell's endings and arrangement. Our DFT code then relaxed all but the semiconductor's middle in r²SCAN (PAW, 480 eV). A barrier joins r²SCAN's Fermi level to the bulk's HSE06 band edges through the electrostatic potential in that middle, with spin–orbit coupling in the valence edge. It is the named face's, and the interface energy is the mean of that face's and the opposite one's. The interface energy is against the bulk semiconductor and the strained contact, whose strain energy is the learned potential's, at the chemical potentials given, which are in the middle of any range that is left free, and against the pure element for any added atoms. That with no reservoir has each cell at the potentials that favour it least, of those that the two crystals allow. A relaxation has settled once its forces are under 0.12 eV/Å and the next step promises under 0.03 eV, or once they are under 0.35 eV/Å and two steps have gained under 0.03 eV.", "check_against_measurements": {"summary": "This method failed its comparison with measurements on such contacts. Against published electron barriers of 28 contacts on ZnO and β-Ga₂O₃, it was 0.57 eV off (root mean square), and 0.28 eV too low on average. The difference between two contacts was 0.75 eV off, which is worse than the 0.25 eV of predicting none, as it makes barriers vary with the metal far more than measured ones do. Compounds and interface energies are unchecked. That comparison came before the search was made to favour stoichiometric faces, and a rerun of most of its cases was still worse than predicting none. The calculated gaps of ZnO and β-Ga₂O₃ are only 2.50 and 4.19 eV, against a measured 3.35 (as quoted in Allen's thesis, University of Canterbury, 2008) and 4.88 (as quoted by Mock et al., Physical Review B 96, 245205, 2017), so hole barriers are probably too low. So these values are this method's, and aren't known to be a real contact's.", "properties": {}}, "notes": ["on this polar face the barrier is rough, as the potential's slope in the semiconductor's middle is followed in a straight line to the face", "every interface is clean and at 0 K; the search lets the outer 3 to 4 Å of each crystal mix, which for a reactive metal can take up most or all of the contact, as that may be only 11 Å thick", "the search is short and can miss the lowest arrangement, and the barriers have no image lowering or band bending", "the k-mesh is shifted to leave out the zone's centre, so states at a band's very edge aren't sampled; a negative barrier means that the Fermi level lies in the band, and its size is rough", "VASP supplied the band edges' small steps from the k-mesh to the true extrema, and the spin–orbit shift", "in choosing the cells, any more or less O than a stoichiometric face has was priced at whichever end of the semiconductor's range of chemical potentials favours it least", "the search could add or remove outer atoms, so the element that meets the contact needn't be the one that usually ends this face"], "caution": "Some of these results are doubtful; see the notes after them.", "electron_barrier_eV": -1.27, "hole_barrier_eV": 3.77, "hse06_band_gap_eV": 2.5, "interface_energy_J_per_m2": -2.31, "interface_energy_with_no_reservoir_J_per_m2": 0.16, "values_are": "means over the cells", "cells_without_a_result": 0, "barrier_standard_error_eV": 0.27, "barrier_standard_error_is": "from the 0.27 eV by which such a contact's cells usually scatter", "chemical_potentials_against_the_elements_eV": {"Zn": -1.64, "O": -1.64, "Pt": -1.45, "Al": -0.73}, "cells": [{"contact_face": "(111)", "contact_strains_percent": [2.6, 2.6], "area_angstrom2": 63.6, "formula": "Al33O65Pt12Zn57", "electron_barrier_eV": -1.27, "hole_barrier_eV": 3.77, "interface_energy_J_per_m2": -2.31, "rough_electron_barrier_at_the_opposite_face_eV": 0.07, "depth_of_the_deepest_atom_whose_bonding_differs_from_the_bulks_angstrom": 5.2, "k_mesh": [4, 4, 1], "largest_force_eV_per_angstrom": 0.112, "relaxation_settled": true, "thickest_mixed_layer_angstrom": 3.5, "contact_atoms": 45, "contact_atoms_over_3.6_angstrom_from_the_semiconductors": 16, "structure_from_the_learned_potential": {"lattice_angstrom": [[-1.619, 8.415, 0.0], [-6.478, -5.61, 0.0], [-2.613, 1.522, 35.632]], "species": ["Pt", "Pt", "Pt", "Pt", "Al", "Al", "Al", "Al", "O", "O", "O", "Al", "Al", "Al", "O", "O", "Al", "Zn", "O", "O", "O", "O", "Zn", "Zn", "Zn", "Zn", "Zn", "Zn", "O", "O", "O", "O", "O", "O", "O", "Zn", "Zn", "Zn", "Zn", "Zn", "Zn", "Zn", "O", "O", "O", "O", "O", "O", "O", "Zn", "Zn", "Zn", "Zn", "Zn", "Zn", "Zn", "O", "O", "O", "O", "O", "O", "O", "Zn", "Zn", "Zn", "Zn", "Zn", "Zn", "Zn", "O", "O", "O", "O", "O", "O", "O", "Zn", "Zn", "Zn", "Zn", "Zn", "Zn", "Zn", "O", "O", "O", "O", "O", "O", "O", "Zn", "Zn", "Zn", "Zn", "Zn", "Zn", "Zn", "O", "O", "O", "O", "O", "O", "O", "Zn", "Zn", "Zn", "Zn", "Zn", "Zn", "Zn", "Zn", "Zn", "O", "Zn", "O", "Zn", "Zn", "O", "O", "O", "Zn", "Zn", "O", "Al", "Al", "O", "O", "O", "Al", "O", "O", "O", "O", "Al", "Al", "Al", "O", "Al", "Al", "Al", "Zn", "Pt", "Pt", "Pt", "Pt", "Al", "Al", "Al", "Al", "Al", "Al", "Al", "Al", "Pt", "Pt", "Pt", "Pt", "Al", "Al", "Al", "Al", "Al", "Al", "Al", "Al"], "cartesian_positions_angstrom": [[-5.916, -1.298, -15.702], [-3.423, 5.857, -15.346], [-6.532, 2.965, -15.086], [-2.731, 1.522, -14.976], [-6.667, -3.538, -14.903], [-7.343, 0.53, -14.751], [-3.722, -0.881, -14.448], [-4.173, 3.662, -14.144], [-6.682, -3.422, -13.021], [-7.397, -0.216, -13.035], [-4.535, -1.496, -12.931], [-7.291, 3.284, -12.778], [-1.812, 1.09, -12.685], [-6.283, -1.605, -12.648], [-3.844, 4.845, -12.746], [-0.76, -0.457, -12.584], [-2.497, 6.069, -12.425], [-5.335, 5.498, -11.567], [-6.64, 3.774, -11.186], [-1.922, 1.584, -11.007], [-6.362, -1.73, -10.842], [-2.386, 5.985, -10.684], [-6.625, -3.71, -10.208], [-4.646, -0.9, -10.086], [-5.862, 2.189, -10.136], [-3.577, 1.462, -10.075], [-1.284, 4.754, -9.867], [-2.368, -1.824, -9.776], [-6.48, -3.76, -8.283], [-6.475, 1.941, -8.266], [-4.799, 4.744, -8.218], [-3.234, 1.856, -8.146], [-4.902, -0.923, -8.114], [-1.557, 4.648, -8.012], [-1.698, -1.003, -8.136], [-4.831, -2.851, -7.57], [-0.051, -0.038, -7.614], [-4.825, 2.914, -7.543], [-1.599, 2.732, -7.488], [-3.224, 5.537, -7.389], [-6.433, 0.112, -7.458], [-3.257, -0.003, -7.447], [-4.872, -2.814, -5.584], [-6.47, 0.029, -5.516], [-3.243, -0.0, -5.503], [-4.864, 2.819, -5.574], [-0.007, -0.001, -5.626], [-1.617, 2.786, -5.533], [-3.225, 5.602, -5.46], [-6.471, -3.762, -4.909], [-1.591, 4.655, -4.893], [-4.866, -0.958, -4.903], [-6.487, 1.904, -4.905], [-1.603, -0.922, -4.898], [-3.259, 1.88, -4.898], [-4.88, 4.68, -4.897], [-6.478, -3.74, -2.929], [-1.619, 4.675, -2.929], [-4.858, -0.935, -2.929], [-6.478, 1.87, -2.929], [-1.619, -0.935, -2.929], [-3.239, 1.87, -2.929], [-4.858, 4.675, -2.929], [-4.858, -2.805, -2.296], [-6.478, 0.0, -2.296], [-3.239, 0.0, -2.296], [-4.858, 2.805, -2.296], [0.0, 0.0, -2.296], [-1.619, 2.805, -2.296], [-3.239, 5.61, -2.296], [-4.858, -2.805, -0.316], [-6.478, 0.0, -0.316], [-3.239, 0.0, -0.316], [-4.858, 2.805, -0.316], [0.0, 0.0, -0.316], [-1.619, 2.805, -0.316], [-3.239, 5.61, -0.316], [-6.478, -3.74, 0.316], [-1.619, 4.675, 0.316], [-4.858, -0.935, 0.316], [-6.478, 1.87, 0.316], [-1.619, -0.935, 0.316], [-3.239, 1.87, 0.316], [-4.858, 4.675, 0.316], [-6.478, -3.74, 2.296], [-1.619, 4.675, 2.296], [-4.858, -0.935, 2.296], [-6.478, 1.87, 2.296], [-1.619, -0.935, 2.296], [-3.239, 1.87, 2.296], [-4.858, 4.675, 2.296], [-4.858, -2.805, 2.929], [-6.478, 0.0, 2.929], [-3.239, 0.0, 2.929], [-4.858, 2.805, 2.929], [0.0, 0.0, 2.929], [-1.619, 2.805, 2.929], [-3.239, 5.61, 2.929], [-4.849, -2.763, 4.956], [-6.455, -0.032, 4.935], [-3.282, 0.022, 4.957], [-4.875, 2.819, 5.035], [0.042, -0.007, 4.906], [-1.645, 2.735, 4.906], [-3.24, 5.626, 4.906], [-6.451, -3.736, 5.488], [-1.577, 4.618, 5.542], [-4.849, -0.929, 5.681], [-6.531, 1.78, 5.608], [-1.636, -0.878, 5.414], [-3.251, 1.84, 5.598], [-4.864, 4.741, 5.458], [-5.283, 2.885, 7.471], [-7.834, 2.756, 7.731], [-1.389, -1.02, 7.389], [-2.775, 5.458, 7.441], [-6.666, -3.758, 7.478], [-6.204, 0.266, 8.324], [-1.74, 3.166, 7.606], [-4.737, -0.942, 7.681], [-4.692, 4.744, 7.821], [-3.5, 2.036, 7.797], [-5.495, -2.578, 8.523], [-2.973, -0.694, 8.467], [-0.649, 4.224, 9.058], [-4.539, 4.878, 9.64], [-3.728, 1.836, 9.606], [-5.448, 1.376, 9.895], [-3.825, 6.423, 9.952], [-4.64, -3.572, 10.029], [-1.568, 3.952, 10.547], [-2.639, 0.559, 10.001], [-3.363, 3.553, 10.155], [-0.853, 2.5, 11.19], [0.149, -0.17, 10.784], [-1.684, -0.601, 10.977], [-5.839, -4.055, 11.235], [-6.704, 1.333, 11.182], [-1.434, 5.554, 11.306], [-1.976, 5.834, 13.052], [-4.423, -1.059, 13.14], [-5.184, 3.154, 13.362], [-1.257, 1.82, 13.168], [-2.007, -0.658, 13.512], [-5.161, -3.41, 13.656], [-5.983, 0.85, 13.61], [-2.835, 3.649, 13.934], [-6.808, -1.528, 14.53], [-3.519, 1.221, 14.521], [-7.748, 2.672, 14.414], [-4.391, 5.555, 14.538], [-1.993, -0.575, 16.158], [-5.198, -3.403, 16.226], [-2.796, 3.543, 16.389], [-5.957, 0.813, 16.178], [-4.401, 5.453, 17.081], [-7.622, 2.689, 16.958], [-3.581, 1.247, 17.11], [-6.816, -1.549, 17.046], [-1.136, 1.688, 17.924], [-4.386, -1.07, 17.804], [-1.943, 5.988, 17.514], [-5.244, 3.096, 17.956], [-4.624, 5.349, 19.588], [-7.609, 2.664, 19.532], [-3.638, 1.246, 19.654], [-6.76, -1.677, 19.549]]}, "structure_relaxed_in_r2scan": {"lattice_angstrom": [[-1.619, 8.415, 0.0], [-6.478, -5.61, 0.0], [-2.63, 1.36, 35.514]], "species": ["Pt", "Pt", "Pt", "Pt", "Al", "Al", "Al", "Al", "O", "O", "O", "Al", "Al", "Al", "O", "O", "Al", "Zn", "O", "O", "O", "O", "Zn", "Zn", "Zn", "Zn", "Zn", "Zn", "O", "O", "O", "O", "O", "O", "O", "Zn", "Zn", "Zn", "Zn", "Zn", "Zn", "Zn", "O", "O", "O", "O", "O", "O", "O", "Zn", "Zn", "Zn", "Zn", "Zn", "Zn", "Zn", "O", "O", "O", "O", "O", "O", "O", "Zn", "Zn", "Zn", "Zn", "Zn", "Zn", "Zn", "O", "O", "O", "O", "O", "O", "O", "Zn", "Zn", "Zn", "Zn", "Zn", "Zn", "Zn", "O", "O", "O", "O", "O", "O", "O", "Zn", "Zn", "Zn", "Zn", "Zn", "Zn", "Zn", "O", "O", "O", "O", "O", "O", "O", "Zn", "Zn", "Zn", "Zn", "Zn", "Zn", "Zn", "Zn", "Zn", "O", "Zn", "O", "Zn", "Zn", "O", "O", "O", "Zn", "Zn", "O", "Al", "Al", "O", "O", "O", "Al", "O", "O", "O", "O", "Al", "Al", "Al", "O", "Al", "Al", "Al", "Zn", "Pt", "Pt", "Pt", "Pt", "Al", "Al", "Al", "Al", "Al", "Al", "Al", "Al", "Pt", "Pt", "Pt", "Pt", "Al", "Al", "Al", "Al", "Al", "Al", "Al", "Al"], "cartesian_positions_angstrom": [[-5.904, -1.301, -15.755], [-3.402, 5.898, -15.262], [-6.529, 2.969, -15.062], [-2.72, 1.528, -14.959], [-6.656, -3.529, -14.879], [-7.324, 0.496, -14.756], [-3.731, -0.876, -14.458], [-4.179, 3.6, -14.136], [-6.675, -3.407, -12.982], [-7.369, -0.212, -13.01], [-4.537, -1.492, -12.916], [-7.293, 3.294, -12.779], [-1.814, 1.101, -12.691], [-6.281, -1.604, -12.625], [-3.826, 4.783, -12.72], [-0.755, -0.44, -12.527], [-2.5, 6.072, -12.474], [-5.332, 5.488, -11.669], [-6.66, 3.809, -11.167], [-1.929, 1.576, -10.989], [-6.369, -1.727, -10.814], [-2.403, 5.998, -10.715], [-6.638, -3.737, -10.208], [-4.639, -1.078, -10.047], [-5.849, 2.292, -10.13], [-3.584, 1.541, -10.096], [-1.321, 4.755, -9.898], [-2.346, -1.781, -9.822], [-6.479, -3.756, -8.279], [-6.488, 1.94, -8.272], [-4.812, 4.716, -8.173], [-3.218, 1.846, -8.139], [-4.911, -0.932, -8.108], [-1.564, 4.652, -8.034], [-1.69, -1.012, -8.144], [-4.829, -2.859, -7.556], [-0.053, -0.035, -7.624], [-4.823, 2.875, -7.546], [-1.597, 2.74, -7.493], [-3.234, 5.533, -7.4], [-6.441, 0.116, -7.481], [-3.258, -0.012, -7.465], [-4.874, -2.815, -5.57], [-6.471, 0.03, -5.53], [-3.244, -0.004, -5.512], [-4.863, 2.808, -5.568], [-0.011, -0.002, -5.626], [-1.614, 2.789, -5.535], [-3.226, 5.6, -5.464], [-6.473, -3.764, -4.906], [-1.589, 4.66, -4.893], [-4.868, -0.952, -4.903], [-6.491, 1.903, -4.905], [-1.606, -0.924, -4.898], [-3.254, 1.876, -4.9], [-4.877, 4.673, -4.899], [-6.478, -3.74, -2.929], [-1.619, 4.675, -2.929], [-4.858, -0.935, -2.929], [-6.478, 1.87, -2.929], [-1.619, -0.935, -2.929], [-3.239, 1.87, -2.929], [-4.858, 4.675, -2.929], [-4.858, -2.805, -2.296], [-6.478, 0.0, -2.296], [-3.239, 0.0, -2.296], [-4.858, 2.805, -2.296], [0.0, 0.0, -2.296], [-1.619, 2.805, -2.296], [-3.239, 5.61, -2.296], [-4.858, -2.805, -0.316], [-6.478, 0.0, -0.316], [-3.239, 0.0, -0.316], [-4.858, 2.805, -0.316], [0.0, 0.0, -0.316], [-1.619, 2.805, -0.316], [-3.239, 5.61, -0.316], [-6.478, -3.74, 0.316], [-1.619, 4.675, 0.316], [-4.858, -0.935, 0.316], [-6.478, 1.87, 0.316], [-1.619, -0.935, 0.316], [-3.239, 1.87, 0.316], [-4.858, 4.675, 0.316], [-6.478, -3.74, 2.296], [-1.619, 4.675, 2.296], [-4.858, -0.935, 2.296], [-6.478, 1.87, 2.296], [-1.619, -0.935, 2.296], [-3.239, 1.87, 2.296], [-4.858, 4.675, 2.296], [-4.858, -2.805, 2.929], [-6.478, 0.0, 2.929], [-3.239, 0.0, 2.929], [-4.858, 2.805, 2.929], [0.0, 0.0, 2.929], [-1.619, 2.805, 2.929], [-3.239, 5.61, 2.929], [-4.852, -2.762, 4.958], [-6.467, -0.023, 4.944], [-3.288, 0.029, 4.956], [-4.867, 2.835, 5.048], [0.034, 0.01, 4.904], [-1.654, 2.75, 4.915], [-3.243, 5.628, 4.911], [-6.456, -3.724, 5.507], [-1.593, 4.629, 5.555], [-4.851, -0.928, 5.683], [-6.522, 1.814, 5.544], [-1.638, -0.872, 5.412], [-3.255, 1.846, 5.612], [-4.864, 4.753, 5.507], [-5.327, 2.864, 7.514], [-7.841, 2.775, 7.787], [-1.377, -1.002, 7.38], [-2.756, 5.488, 7.493], [-6.703, -3.744, 7.486], [-6.213, 0.247, 8.36], [-1.755, 3.166, 7.644], [-4.743, -0.943, 7.687], [-4.644, 4.726, 7.825], [-3.513, 2.047, 7.813], [-5.515, -2.576, 8.53], [-2.968, -0.697, 8.462], [-0.675, 4.218, 9.056], [-4.535, 4.881, 9.644], [-3.729, 1.828, 9.622], [-5.454, 1.373, 9.878], [-3.786, 6.418, 9.902], [-4.641, -3.571, 9.996], [-1.58, 3.95, 10.564], [-2.645, 0.54, 9.979], [-3.37, 3.547, 10.158], [-0.863, 2.478, 11.131], [0.164, -0.157, 10.689], [-1.667, -0.605, 10.976], [-5.828, -4.043, 11.244], [-6.7, 1.351, 11.199], [-1.437, 5.56, 11.278], [-1.952, 5.858, 13.046], [-4.406, -1.033, 13.103], [-5.149, 3.197, 13.294], [-1.222, 1.864, 13.161], [-1.985, -0.656, 13.478], [-5.146, -3.402, 13.632], [-5.955, 0.889, 13.58], [-2.801, 3.674, 13.986], [-6.757, -1.511, 14.488], [-3.514, 1.213, 14.467], [-7.718, 2.683, 14.284], [-4.407, 5.561, 14.501], [-1.986, -0.581, 16.096], [-5.171, -3.372, 16.193], [-2.767, 3.515, 16.438], [-5.91, 0.781, 16.13], [-4.38, 5.435, 17.044], [-7.589, 2.682, 16.822], [-3.561, 1.208, 17.084], [-6.796, -1.549, 17.025], [-1.097, 1.616, 17.85], [-4.363, -1.111, 17.771], [-1.925, 5.996, 17.37], [-5.25, 3.041, 17.896], [-4.631, 5.214, 19.557], [-7.616, 2.536, 19.473], [-3.63, 1.111, 19.63], [-6.75, -1.825, 19.526]]}}], "notes_on_the_results": {"notes": ["in cell 1 one or more of the contact's atoms have at least four O neighbours, as in their oxide, which the mixed layer's thickness can miss; the barrier is that of this reacted interface", "in cell 1 the two interfaces together hold much more O than the semiconductor's formula gives, as the search could add and remove atoms; a real contact with less O to draw on could have another barrier", "at electron barriers under 0.37 eV the Fermi level is inside r²SCAN's own conduction band, whose electrons may hold the barrier up", "in its cell the two crystals have mixed, so the interface isn't abrupt: the barrier there is that of the mixed layer found, and not of the contact's own crystal and face, and the interface energy includes the heat of that reaction, as far as this thin cell and short search let it go", "the search could add or remove atoms at the chemical potentials given, as if from a reservoir, and the interface energy includes what that gained; had the two crystals been their only source, with pure elements left over, the same cells would give 0.16 J/m², or less if those elements reacted in turn"]}, "run_times": ["structure search with the learned potential PET-MAD (167 atoms): 880 s on 16 vCPUs (AMD EPYC).", "r²SCAN relaxation in our DFT code (167 atoms): 216 s on 16 vCPUs (Intel Xeon).", "r²SCAN single point in our DFT code (167 atoms): 629 s on 16 vCPUs (AMD EPYC)."]}